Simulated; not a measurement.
{"formula": "Tl4PaSe4", "space_group": "C2/m", "property": "Bader charges", "method": {"name": "r²SCAN+rVV10, with Bader's analysis of the density", "program": "our DFT code", "known_error": "In our tests on over 100 crystals, our DFT code's and VASP's mean charges of an element differed by 0.01 e in the median, and by about 0.3 e at most, in perchlorates, where our DFT code's match a calculation with all the electrons."}, "notes": ["Sites are numbered by element in the order of the structure's list, and are given only where an element's atoms differ by 0.05 e or more.", "A Bader charge is not an oxidation state: in a salt it's usually smaller, and in an alloy it also counts how the atoms share the space.", "Our own script averages the atoms' charges, and gives any maximum of the density on a bond between two like atoms of a non-metal or metalloid to those atoms.", "The values leave out spin–orbit coupling.", "The remaining notes are on the crystal's structure and ground state.", "Few compounds of Pa have been made, so a missing competing phase is likelier than usual.", "A partly filled 5f shell has several states in r²SCAN, and a calculation can end in one that is up to 0.1 eV per atom above the lowest, with another gap and another ranking of the magnetic orders.", "r²SCAN puts the filled 5f levels of protactinium too high and the empty ones too low, so the real gap may be much wider than r²SCAN's.", "The ground state's two gaps alone don't show whether spin–orbit coupling has inverted the bands.", "With spin–orbit coupling a gap in r²SCAN+rVV10 is usually too narrow, unless the bands are inverted, so it needn't be nearer the real one than the gap without.", "r²SCAN+rVV10 can choose the wrong magnetic order, or give one to a crystal that really has none."], "caution": "The crystal's structure or ground state is in some doubt; see the notes after the results.", "values": {"mean_charges_e": {"Tl": 0.49, "Pa": 2.08, "Se": -1.01}, "charges_of_unlike_sites_e": {"Se1": -0.97, "Se2": -1.05}, "mean_basin_volumes_Å3": {"Tl": 31.4, "Pa": 21.7, "Se": 32.0}}, "structure": {"cell": {"a": 14.08, "b": 4.282, "c": 10.658, "beta": 120.97}, "sites": [["Tl", "4i", 0.187, 0, 0.7552], ["Tl", "4i", 0.4208, 0, 0.6], ["Pa", "2a", 0, 0, 0], ["Se", "4i", 0.1733, 0, 0.298], ["Se", "4i", 0.3901, 0, 0.0584]], "relaxed_in": "r²SCAN+rVV10", "starting_structure": "a calculated one from the Alexandria database"}, "ground_state": {"method": "r²SCAN+rVV10", "program": "our DFT code", "energy_above_hull_meV_per_atom": 0, "magnetic_order": "antiferromagnetic"}, "notes_on_the_results": {"notes": ["The remaining notes are on the crystal's structure and ground state.", "The ground state's moments on protactinium are the spins alone, without the orbital moments that spin–orbit coupling brings. The real moments on protactinium, and their order, may be quite different, or they may vanish."]}, "run_times": {"this_property": ["Our DFT code, r²SCAN+rVV10 single point with Bader charges (18 atoms, 80 k-points, spin-polarised): 2.0 min on 16 vCPUs (Intel Xeon)."]}}